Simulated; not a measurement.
{"step": "HF* → F* + H*", "face": "CoAl(110)", "about": "Part of a network of reactions for the thermal atomic layer deposition of CoAl on itself. The slab was cut from the crystal at rev-vdW-DF2's lattice (a = 2.839 Å), and is 6.2 Å thick, with its lowest 50% of atoms held and Al and Co outermost. It's the face that NiAl and RhAl have lowest in rev-vdW-DF2, and its surface energy is 5% above that of CoAl's own lowest, (210), at the middle of the film's range of chemical potentials. In rev-vdW-DF2's tests of this slab with Cl, CO and an adatom, a finer k-mesh than the energies' moved an energy of adsorption by up to 0.02 eV (0.8%), a wider cell (where the site was the same) by 0.006 eV (0.3%), and more held layers by 0.04 eV (1.9%), where the percentages are of those energies' mean size. The clean slab has no moment in rev-vdW-DF2, but r²SCAN+rVV10 has a magnetic state that is 41 meV an atom lower, which isn't used.", "method": "Plane-wave PAW DFT in our DFT code. rev-vdW-DF2 made the structures and vibrations, from starts that learned potentials proposed, and r²SCAN+rVV10, optB88-vdW and RPBE are single points on those structures. optB88-vdW is close kin to rev-vdW-DF2, so their agreement shows little, and RPBE has no dispersion, so it binds large fragments too weakly. A star marks what is adsorbed. Each fragment is alone in its cell on a clean face, where a film that grows is crowded and rough. Energies are electronic, with no zero-point energy unless they say so. The slab is Al32Co32, with its lowest 32 atoms held, in a cell of 0.91 nm² by 22.5 Å, with a dipole correction. Its k-mesh is 2×2 shifted for structures and 3×3 shifted for energies, which are extrapolated from a Gaussian smearing of 0.2 eV. Each energy had a search for lower electronic states. rev-vdW-DF2's also tested for a magnet, and the other methods have spin only where it found one. Wavenumbers are with the slab held still, so by the reduced mass the stretch of a bond to one of its atoms is too low, by up to about half where that atom is much the lighter. Reactants and products are each at their lowest found, and apart, from runs that aren't among those timed here. Free molecules and solids were relaxed in rev-vdW-DF2 too, in cells and meshes of their own, and each method has one cutoff for them and the slab. Atoms count as bonded within 1.22 times the sum of their covalent radii plus 0.1 Å, and hollows of different stacking aren't told apart.", "search": "The learned potential PET-MAD began 18 scans and 40 guesses with the bonds half made, and refined the lowest, which it also tried at 24 other places. Another learned potential climbed from 32 copies of the lowest tops. DFT tried 2 of the lowest paths, and a lower one may exist. Moves between sites and conformers are taken to be faster than the step. One calculator jumped between all these structures, which is the likely cause of any warning on its trajectory's energy.", "known_errors": ["Against 15 barriers of small molecules on Ru, Rh, Ir and NiAl, derived from measurements (three are those of functionals that match molecular beams, one of them RPBE), the mean absolute error was 0.41 eV (46% of the mean size) in rev-vdW-DF2, 0.50 (55%) in r²SCAN+rVV10, 0.35 (39%) in optB88-vdW and 0.16 (18%) in RPBE. On average rev-vdW-DF2 put the 7 from the gas 0.56 eV (77%) too low, the 5 splittings on the surface 0.29 eV (31%) too low and the 3 recombinations 0.28 eV (22%) too high. In rev-vdW-DF2, 29 differences between them of over 0.2 eV (0.87 on average) were 58% off, and 86% had the right sign. So rev-vdW-DF2 missed our pass mark (0.2 eV and 25%, with differences under 50% off and 85% right in sign). RPBE met it. Trends between faces are barely tested. No measured case had a halogen, a precursor or a large ligand, or was on Mo or a silicide.", "A random 162 steps were searched again on PET-MAD alone, about three times as hard and from another seed. In rev-vdW-DF2 its top was over 0.1 eV lower (about 14% of a typical barrier) in 24, and that much higher in 11. Only 10 of the lower ones were converged saddles that lead to the products, and those were at most 0.5 eV lower.", "As a test of the program alone, VASP made r²SCAN+rVV10 single points on the same structures for 1099 steps of smaller fragments without spin. Its barriers differed from our DFT code's by a mean 0.004 eV (0.6% of their mean size), and by at most 0.03."], "outcome": "The top is a saddle that was converged on DFT's forces, with a negative curvature along its mode. DFT relaxations from its two sides gave the structures before and after it. Those could stop at 0.05 eV/Å, so either may be a shelf and no true minimum.", "top_above_the_reactants_eV": {"rev-vdW-DF2": 0.13, "r²SCAN+rVV10": 0.14, "optB88-vdW": 0.15, "RPBE": 0.32, "range": "0.19 eV, 103% of their mean size (0.02 eV without RPBE)"}, "top_above_the_free_molecule_eV": {"rev-vdW-DF2": -0.12, "r²SCAN+rVV10": -0.12, "optB88-vdW": -0.12, "RPBE": 0.22, "range": "0.34 eV, 234% of their mean size (0.00 eV without RPBE)", "signs": "differ, but only by RPBE's"}, "reaction_energy_eV": {"rev-vdW-DF2": -1.35, "r²SCAN+rVV10": -1.61, "optB88-vdW": -1.38, "RPBE": -1.01, "range": "0.60 eV, 45% of their mean size (0.26 eV without RPBE)", "signs": "agree"}, "rates": {"about": "By transition-state theory, at kT/h over the highest in free energy of the top and the two sides, with no tunnelling, diffusion or count of equivalent paths. Where two fragments meet, a constant is per site, and is to be multiplied by both coverages. The adsorbate's atoms vibrate harmonically on a rigid slab, with imaginary modes and those under 50 cm⁻¹ raised to that, which understates the entropy of what is loosely bound.", "°C": [200, 300, 400], "forward": {"rev-vdW-DF2_zero_point_change_to_the_top_eV": -0.12, "rev-vdW-DF2_prefactor_over_the_top_at_300_°C_per_s": "4.2e+11", "log10_rate_constant_per_s": {"rev-vdW-DF2": [11.6, 11.6, 11.6], "r²SCAN+rVV10": [11.5, 11.5, 11.5], "optB88-vdW": [11.4, 11.4, 11.5], "RPBE": [9.5, 9.9, 10.1], "range": [2.1, 1.7, 1.5], "range_without_RPBE": [0.2, 0.2, 0.1]}}, "backward": {"rev-vdW-DF2_zero_point_change_to_the_top_eV": -0.06, "rev-vdW-DF2_prefactor_over_the_top_at_300_°C_per_s": "9.6e+12", "log10_rate_constant_per_s": {"rev-vdW-DF2": [-2.3, 0.5, 2.4], "r²SCAN+rVV10": [-5.1, -1.9, 0.4], "optB88-vdW": [-2.8, 0.0, 2.0], "RPBE": [-0.7, 1.7, 3.5], "range": [4.4, 3.6, 3.1], "range_without_RPBE": [2.8, 2.4, 2.0]}}, "from_the_gas": {"about": "Of an ideal gas that is trapped at every collision, and then either leaves or takes this step, on 15 sites a nm².", "collisions_per_site_and_s_at_10_Pa": [18000.0, 16000.0, 15000.0], "log10_chance_per_collision": {"rev-vdW-DF2": [-0.3, -0.4, -0.6], "r²SCAN+rVV10": [-0.3, -0.4, -0.6], "optB88-vdW": [-0.3, -0.4, -0.6], "RPBE": [-3.4, -3.2, -2.9], "range": [3.1, 2.8, 2.3], "range_without_RPBE": [0.0, 0.0, 0.0]}}}, "in_rev-vdW-DF2": {"apart": {"HF*": "no bond to the slab", "F*": "F to 1 Al and 1 Co", "H*": "H to 2 Co"}, "along_the_path": {"before": {"eV_against_the_top_on_the_structures_mesh": -0.13, "parting_F1–H2_Å": 0.96, "bonded": "no bond to the slab"}, "top": {"eV_against_the_top_on_the_structures_mesh": 0.0, "parting_F1–H2_Å": 1.13, "bonded": "F to 1 Al"}, "after": {"eV_against_the_top_on_the_structures_mesh": -1.47, "parting_F1–H2_Å": 2.99, "bonded": "F to 1 Al and 1 Co; H to 2 Co"}}, "at_the_top": {"bonds_to_the_slab_Å": {"F1–Al(s)": [2.0]}, "own_bonds_Å": {"F1–H2": 1.13}, "bader_charge_e": -0.44, "bader_charges_e": {"F1": -0.79, "H2": 0.35}, "work_function_eV": {"clean": 5.0, "with_it": 5.17}, "largest_move_of_a_slab_atom_Å": 0.16, "wavenumbers_cm-1": "585i 113 142 357 449 1252", "structure_Å": "F1 0.00 0.00 1.98; H2 0.76 -0.54 1.34; Al(s) -0.65 0.46 0.15"}}, "notes": ["No barrier was sought between the gas and its adsorbed state."], "run_times": ["a search for a fragment's poses with the learned potential PET-MAD (66 atoms): 100 s on 16 vCPUs (Intel Xeon).", "a search for a step's saddles with the learned potential PET-MAD (66 atoms): 427 s on 16 vCPUs (Intel Xeon).", "rev-vdW-DF2 search for a saddle and its ends in our DFT code, with the learned potential PET-MAD choosing the steps (66 atoms): 430 s on 16 vCPUs (AMD EPYC).", "rev-vdW-DF2 relaxation of a slab in our DFT code (64 atoms): 17 s on 16 vCPUs (AMD EPYC).", "rev-vdW-DF2 single point on a slab in our DFT code, with a search for lower electronic states, 3 runs (64 to 66 atoms): 11 to 248 s each on 16 vCPUs (AMD EPYC).", "r²SCAN+rVV10 single point on a slab in our DFT code, with a search for lower electronic states, 2 runs (64 to 66 atoms): 62 to 74 s each on 16 vCPUs (AMD EPYC).", "optB88-vdW single point on a slab in our DFT code, with a search for lower electronic states, 2 runs (64 to 66 atoms): 23 to 28 s each on 16 vCPUs (AMD EPYC).", "RPBE single point on a slab in our DFT code, with a search for lower electronic states, 2 runs (64 to 66 atoms): 15 to 20 s each on 16 vCPUs (AMD EPYC).", "searches for saddles and their ends with a learned potential, and not DFT (66 atoms): 8 s on one shared H100.", "rev-vdW-DF2 force constants of an adsorbate by finite differences in our DFT code (66 atoms): 149 s on 16 vCPUs (AMD EPYC)."]}